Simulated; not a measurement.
{"formula": "HfMn2Si2", "space_group": "I4/mmm", "property": "phonon-limited electrical resistivity", "method": {"name": "Harmonic phonons and their coupling to each spin's electrons by linear response in PBEsol, without spin–orbit coupling, and then the Boltzmann equation with the spins held in the ground state's order, whose result our own script scales to the converged plasma energies", "program": "dft", "known_error": "It leaves out magnons and disorder of the spins, and in our tests it gave 0.24 to 0.79 times the measured resistivities of seven magnets that are ordered at 300 K, and Fe's current a polarisation of 21%, against 77% measured in a film (arXiv:2412.20531)."}, "notes": ["The mesh of phonons stands for a supercell 11 Å wide.", "The resistivity that is given without an axis is the inverse of the conductivity's mean over directions, any mean free path is a mean too, and each plasma energy a root mean square.", "Magnons and disorder of the spins are left out. They add to the resistivity and mix the two spins' currents, the more so the nearer the ordering temperature is, which isn't calculated here.", "A magnet's phonons are interpolated plainly, with no correction from the mesh for the Fermi surface, which can put λ a fifth or more off.", "These numbers are for spins that are held in order, which can itself make directions differ. If the real crystal orders only below 300 K, or not at all, then at 300 K its current isn't polarised, and any disordered moments may scatter more than the phonons do.", "It's in PBEsol since we don't run r²SCAN's linear response on magnets.", "The remaining notes are on the crystal's structure and ground state.", "r²SCAN can give a metal moments that are too large, or that the real one lacks, and can choose the wrong order."], "caution": "Some of these results are doubtful; see the notes after them.", "values": {"resistivity_300K_microohm_cm": 15, "resistivity_by_axis_300K_microohm_cm": {"a": 20, "c": 10}, "current_weighted_mean_free_path_300K_nm": 10, "currents_spin_polarisation_towards_the_majority_percent": 37, "largest_size_of_that_polarisation_along_any_direction_percent": 58, "carriers_by_spin": {"majority": {"plasma_energy_eV": 3.4, "states_at_fermi_level_per_eV_per_atom": 0.22, "electron_phonon_coupling_lambda": 0.22, "transport_electron_phonon_coupling": 0.24}, "minority": {"plasma_energy_eV": 2.2, "states_at_fermi_level_per_eV_per_atom": 0.16, "electron_phonon_coupling_lambda": 0.21, "transport_electron_phonon_coupling": 0.22}}}, "structure": {"cell": {"a": 3.701, "c": 10.368}, "sites": [["Hf", "2a", 0, 0, 0], ["Mn", "4d", 0, 0.5, 0.25], ["Si", "4e", 0, 0, 0.3888]], "relaxed_in": "r²SCAN", "starting_structure": "a calculated one from the Open Quantum Materials Database"}, "ground_state": {"method": "r²SCAN", "program": "dft", "energy_above_hull_meV_per_atom": 18, "magnetic_order": "ferromagnetic"}, "notes_on_the_results": {"notes": ["The values aren't for the structure given, but for the one to which it relaxes again in PBEsol, where its volume is 2.6% smaller and its cell's proportions change by 2%. The moments within its atoms' spheres are 23% below the ground state's, and its net moment is 3.73 μB per formula unit, against the ground state's 4.35.", "The current is shared between the spins by Ziman's formula, as if only phonons scattered, and no collision flipped a spin. Its polarisation is then +37% in the mean over directions, and runs from +15% to +58% with the direction.", "Any mean free path isn't scaled to the converged plasma energies, and its convergence wasn't checked. With an eighth of the points on the mesh for the Fermi surface, the resistivity differs by up to 1%. For any spin that carries much of the current, the full mesh's density of states is within 3% of the converged one. The phonons' own mesh wasn't refined. The phonons were calculated directly at none of the wavevectors that would double the primitive cell, so an instability there could be missed."]}, "run_times": {"this_property": ["PBEsol single point, 2 runs (5 atoms, spin-polarised): 5 s (147 k-points) and 13 s (1,600 k-points) on 4 vCPUs (Intel Xeon).", "PBEsol relaxation (5 atoms, 512 k-points, spin-polarised, 7 steps): 14 s on 4 vCPUs (Intel Xeon).", "PBEsol DFPT electron–phonon coupling with its ground state and Boltzmann resistivity (5 atoms, 9×9×9 k-mesh, 3×3×3 q-mesh, 22×22×22 fine k- and q-mesh, spin-polarised): 13 min on 60 vCPUs (Intel Xeon).", "Together these used 13 vCPU-hours."]}}